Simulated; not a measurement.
{"formula": "Cs2FeCrS4", "space_group": "Fddd", "property": "orbital make-up of the electronic states", "method": {"name": "r²SCAN+rVV10, with Löwdin's projections of the states", "program": "our DFT code", "known_error": "In our tests on 61 crystals, our DFT code and VASP agreed within 0.05 eV on a centre and 1 point on a share nine times in ten, but another choice of orbitals often changes a share by 10 to 60% of itself, and typically moves a centre by 0.1 eV, or by 0.3 for an early metal's d and 0.7 for a metal's p."}, "notes": ["Our DFT code projects the states on free atoms' orbitals, made orthogonal by Löwdin's method, and our own script averages over energy, so counts and shares are approximate.", "A shell's centre is the mean energy of the middle 80% of its filled states, over all its element's atoms, and its marks are the means around their 10% and 90% points. Its count includes its share of the bonds, so a formally empty shell has one too.", "Energies are from the valence-band top, and states are counted down to −12 eV, or −17 for Cs 5p, Cr 3d and S 3p. A shell may have gaps between its marks, so its centre is a mean and needn't be a level. Weight in a distant band can pull a mark far out, and the centre too.", "The shares of the highest filled and the lowest empty state are means over any states that are degenerate with them. Those within 0.3 eV can differ, since a flatter band nearby can outweigh that state.", "The rest of the states lies in shells that aren't named, such as most elements' outer s, or in no orbital, as between the atoms. Most metals' empty p shells aren't projected on, so their neighbours' counts and shares take in part of that weight.", "The empty d shell of Cs isn't projected on, so the other atoms' shares take in part of that weight.", "These states are calculated without spin–orbit coupling, which would split Cs 5p.", "The remaining notes are on the crystal's structure and ground state.", "r²SCAN's large moments can open a gap in a chalcogenide or pnictide of Fe, Co or Ni that is really a metal, as FeSe is, though a real gap may also be over twice as wide.", "r²SCAN+rVV10 can choose the wrong magnetic order, or give one to a crystal that really has none."], "caution": "The crystal's structure or ground state is in some doubt; see the notes after the results.", "structure": {"origin_choice": 2, "cell": {"a": 5.557, "b": 13.699, "c": 24.361}, "sites": [["Cs", "16g", 0.125, 0.125, 0.4483], ["Fe", "8a", 0.125, 0.125, 0.125], ["Cr", "8b", 0.125, 0.125, 0.625], ["S", "32h", 0.1177, 0.285, 0.9251]], "relaxed_in": "r²SCAN+rVV10", "starting_structure": "a calculated one from the Alexandria database"}, "values": {"filled_shells": {"Cs 5p": {"electrons_per_atom": 6.0, "centre_eV": -8.51, "lower_mark_eV": -8.7, "upper_mark_eV": -8.2}, "Fe 3d": {"electrons_per_atom": 6.3, "centre_eV": -3.36, "lower_mark_eV": -4.8, "upper_mark_eV": -0.8}, "Cr 3d": {"electrons_per_atom": 4.9, "centre_eV": -2.63, "lower_mark_eV": -5.8, "upper_mark_eV": -0.5}, "S 3p": {"electrons_per_atom": 4.8, "centre_eV": -2.97, "lower_mark_eV": -4.6, "upper_mark_eV": -1.1}}, "shares_within_0.3_eV_of_the_valence_band_top_percent": {"S 3p": 50, "Cr 3d": 44, "Fe 3d": 2, "the rest": 4}, "shares_within_0.3_eV_of_the_conduction_band_bottom_percent": {"Cr 3d": 42, "S 3p": 32, "Fe 3d": 20, "the rest": 6}, "shares_of_the_highest_filled_state_percent": {"S 3p": 51, "Cr 3d": 44, "the rest": 4}, "shares_of_the_lowest_empty_state_percent": {"Cr 3d": 54, "S 3p": 22, "Fe 3d": 16, "the rest": 8}}, "ground_state": {"method": "r²SCAN+rVV10", "program": "our DFT code", "energy_above_hull_meV_per_atom": 12, "magnetic_order": "antiferromagnetic", "kind_of_order_is_decided_in_this_method": false}, "notes_on_the_results": {"notes": ["The highest energy at which Cs 5p holds most of the states is −8.28 eV, and the next band begins 3.00 eV above that.", "The remaining notes are on the crystal's structure and ground state.", "The magnetic order is undecided, since the lowest states are too close to rank with confidence.", "The gap depends on the order: in r²SCAN+rVV10 and on the same k-points, another state, with a net moment of 2.0 μB per formula unit, has a gap that is 0.08 eV narrower."]}, "run_times": {"this_property": ["Our DFT code, r²SCAN+rVV10 single point with density of states (16 atoms, 6×6×6 k-mesh, 11×11×11 k-mesh for the density of states, spin-polarised): 4.0 min on 16 vCPUs (AMD EPYC)."]}}